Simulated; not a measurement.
{"formula": "C8H32Mg2N2O24", "space_group": "P-1", "property": "orbital make-up of the electronic states", "method": {"name": "r²SCAN+rVV10, with Löwdin's projections of the states", "program": "our DFT code", "known_error": "In our tests on 61 crystals, our DFT code and VASP agreed within 0.05 eV on a centre and 1 point on a share nine times in ten, but another choice of orbitals often changes a share by 10 to 60% of itself, and typically moves a centre by 0.1 eV, or by 0.3 for an early metal's d and 0.7 for a metal's p."}, "notes": ["Our DFT code projects the states on free atoms' orbitals, made orthogonal by Löwdin's method, and our own script averages over energy, so counts and shares are approximate.", "A shell's centre is the mean energy of the middle 80% of its filled states, over all its element's atoms, and its marks are the means around their 10% and 90% points. Its count includes its share of the bonds, so a formally empty shell has one too.", "What a shell has below the lowest energy that is counted, as in the 2s bands of N, O and F, is left out, so its count can be short.", "Energies are from the valence-band top, and states are counted down to −12 eV. A shell may have gaps between its marks, so its centre is a mean and needn't be a level. Weight in a distant band can pull a mark far out, and the centre too.", "The shares of the highest filled and the lowest empty state are means over any states that are degenerate with them. Those within 0.3 eV can differ, since a flatter band nearby can outweigh that state.", "The rest of the states lies in shells that aren't named, such as most elements' outer s, or in no orbital, as between the atoms. Most metals' empty p shells aren't projected on, so their neighbours' counts and shares take in part of that weight.", "The remaining notes are on the crystal's structure and ground state.", "In a crystal of molecules, the gap in r²SCAN+rVV10 was typically 35 to 45% narrower than by G₀W₀ in our tests."], "caution": "The crystal's structure or ground state is in some doubt; see the notes after the results.", "structure": {"cell": {"a": 6.59, "b": 9.133, "c": 10.601, "alpha": 102.09, "beta": 105.97, "gamma": 99.78}, "sites": [["N", "2i", 0.0675, 0.3637, 0.4834], ["H", "2i", -0.0638, 0.333, 0.1608], ["H", "2i", -0.0353, 0.5757, 0.1344], ["H", "2i", 0.0805, 0.3568, 0.9897], ["H", "2i", 0.1719, 0.0422, 1.0097], ["H", "2i", 0.2128, 0.958, 0.882], ["H", "2i", 0.1497, 0.1755, 0.4177], ["H", "2i", 0.2238, 0.041, 0.6452], ["H", "2i", 0.2512, 0.2181, 0.6613], ["H", "2i", 0.19, 0.4047, 0.2157], ["H", "2i", 0.2923, 0.8284, 0.4644], ["H", "2i", 0.3092, 0.1843, 0.3378], ["H", "2i", 0.3469, 0.7238, 0.3458], ["H", "2i", 0.3584, 0.824, 0.107], ["H", "2i", 0.4114, 0.337, 0.9302], ["H", "2i", 0.4422, 0.703, 0.9476], ["H", "2i", 0.4402, 0.9839, 0.2164], ["Mg", "2i", 0.0631, 0.882, 0.2331], ["C", "2i", 0.1307, 0.6305, 0.587], ["C", "2i", 0.2001, 0.4939, 0.5703], ["C", "2i", 0.2677, 0.7792, 0.6892], ["C", "2i", 0.4268, 0.4891, 0.6476], ["O", "2i", 0.0832, 0.3369, 0.8949], ["O", "2i", 0.0522, 0.4047, 0.1481], ["O", "2i", 0.143, 0.0383, 0.9143], ["O", "2i", 0.1504, 0.1238, 0.6597], ["O", "2i", 0.2003, 0.1103, 0.353], ["O", "2i", 0.2816, 0.7913, 0.8115], ["O", "2i", 0.2437, 0.7839, 0.3657], ["O", "2i", 0.3474, 0.8843, 0.6442], ["O", "2i", 0.3086, 0.9146, 0.1466], ["O", "2i", 0.4526, 0.363, 0.6698], ["O", "2i", 0.429, 0.3873, 0.3169], ["O", "2i", 0.5575, 0.3253, 0.9694]], "relaxed_in": "r²SCAN+rVV10", "starting_structure": "a measured one from the Crystallography Open Database"}, "values": {"filled_shells": {"N 2p": {"electrons_per_atom": 3.3, "centre_eV": -3.7, "lower_mark_eV": -8.2, "upper_mark_eV": -0.7}, "H 1s": {"electrons_per_atom": 0.4, "centre_eV": -6.76, "lower_mark_eV": -7.8, "upper_mark_eV": -4.1}, "C 2p": {"electrons_per_atom": 2.0, "centre_eV": -5.41, "lower_mark_eV": -9.1, "upper_mark_eV": -1.0}, "O 2p": {"electrons_per_atom": 5.0, "centre_eV": -3.45, "lower_mark_eV": -7.2, "upper_mark_eV": -0.8}}, "shares_within_0.3_eV_of_the_valence_band_top_percent": {"O 2p": 46, "N 2p": 24, "C 2p": 21, "H 1s": 1, "the rest": 8}, "shares_within_0.3_eV_of_the_conduction_band_bottom_percent": {"C 2p": 43, "N 2p": 40, "O 2p": 13, "the rest": 3}, "shares_of_the_highest_filled_state_percent": {"O 2p": 38, "N 2p": 31, "C 2p": 19, "H 1s": 1, "the rest": 10}, "shares_of_the_lowest_empty_state_percent": {"N 2p": 41, "C 2p": 41, "O 2p": 14, "H 1s": 1, "the rest": 4}}, "ground_state": {"method": "r²SCAN+rVV10", "program": "our DFT code", "energy_above_hull_meV_per_atom": 71, "magnetic_order": "none"}, "notes_on_the_results": {"notes": ["The remaining notes are on the crystal's structure and ground state.", "The crystal's relaxation moved far from the starting structure."]}, "run_times": {"this_property": ["Our DFT code, r²SCAN+rVV10 single point with density of states (68 atoms, 36 k-points, 378-point k-mesh for the density of states): 8.7 min on 16 vCPUs (Intel Xeon)."]}}